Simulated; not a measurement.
{"formula": "V6FeRu", "space_group": "Pm-3", "property": "magnetocrystalline anisotropy and orbital moments", "method": {"name": "r²SCAN with spin–orbit coupling, by second variation with a local stand-in for r²SCAN's exchange–correlation kernel in the spins' response", "program": "dft", "known_error": "We haven't tested its orbital moments against measurements."}, "notes": ["In the calculated order, spins are opposed in all of the Fe–Fe pairs at 4.70 Å and in none at 6.65 Å. The real crystal's pattern can be another.", "Orbital moments are means over a site's atoms, within atomic spheres, in second variation, and positive where parallel to the atom's spin.", "The finest k-mesh has 216 points, with 120 empty bands and a smearing of 0.1 eV.", "The remaining notes are on the crystal's structure and ground state.", "r²SCAN puts the magnetic metals Cr, Fe and Co too low in energy beside many of their compounds, so one that has been made can seem unstable, most of all where that element is among its competing phases.", "r²SCAN can give a metal moments that are too large, or that the real one lacks, and can choose the wrong order."], "values": {"anisotropy_constant_MJ_per_m3": null, "orbital_moments_μB": {"spins along a": {"Fe": 0.031}}}, "structure": {"cell": {"a": 4.701}, "sites": [["V", "6f", 0.2472, 0, 0.5], ["Fe", "1a", 0, 0, 0], ["Ru", "1b", 0.5, 0.5, 0.5]], "relaxed_in": "r²SCAN", "starting_structure": "a calculated one from the Alexandria database"}, "ground_state": {"method": "r²SCAN", "program": "dft", "energy_above_hull_meV_per_atom": 40, "magnetic_order": "antiferromagnetic"}, "notes_on_the_results": {"notes": ["Spin–orbit coupling is added to the collinear state by second variation. In r²SCAN the spin moments within atomic spheres are Fe ±2.01 μB.", "The crystal and its order are cubic, so to second order in the coupling no direction is favoured. The fourth-order constant that is left isn't calculated. In a metal it is usually some hundredths of a MJ/m³, but can be much more where an atom has a large orbital moment."]}, "run_times": {"this_property": ["r²SCAN single point with force-theorem magnetic anisotropy (16 atoms, 6×6×6 k-mesh, spin-polarised): 26 s on 16 vCPUs (Intel Xeon)."]}}